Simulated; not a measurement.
{"formula": "V2MnB2", "space_group": "Immm", "property": "plasma frequency and Fermi velocity", "method": {"name": "r²SCAN", "program": "The DFT code and BoltzTraP2 26.3.1", "known_error": "In our tests on 28 metals, its plasma frequencies missed the measured ones by 13% in the median and were mostly too high, most of all in the magnets Fe and FeSn, at 1.7 and 2.6 times the measured."}, "notes": ["BoltzTraP2 interpolated the bands from 889 irreducible k-points. The sums over the Fermi surface are at 300 K, without spin–orbit coupling. The plasma frequency is Drude's, unscreened. All electrons are taken to have one mean free path λ, which isn't calculated. Correlations that make electrons heavier are left out.", "These are the figures of the magnetic order that is given, and can change much with that order.", "The remaining notes are on the crystal's structure and ground state.", "r²SCAN can give a metal moments that are too large, or that the real one lacks, and can choose the wrong order."], "structure": {"cell": {"a": 3.086, "b": 4.574, "c": 6.766}, "sites": [["V", "4i", 0, 0, 0.2907], ["Mn", "2b", 0, 0.5, 0.5], ["B", "4g", 0, 0.3099, 0]], "relaxed_in": "r²SCAN", "starting_structure": "a guess, made by putting other elements into a known structure and scaling its cell"}, "values": {"plasma_frequency_eV": 3.32, "rms_fermi_velocity_1e5_m_per_s": 2.79, "resistivity_times_mean_free_path_1e-16_ohm_m2": 13.4, "lowest_plasma_frequency_eV": 3.06, "highest_plasma_frequency_eV": 3.53, "resistivity_times_mean_free_path_along_best_axis_1e-16_ohm_m2": 12.1, "resistivity_times_mean_free_path_along_worst_axis_1e-16_ohm_m2": 15.4}, "ground_state": {"method": "r²SCAN", "program": "dft", "energy_above_hull_meV_per_atom": 118, "magnetic_order": "antiferromagnetic"}, "notes_on_the_results": {"notes": ["The plasma frequency is 3.53 eV along a, 3.36 along b and 3.06 along c, with a root mean square of 3.32. On their own k-mesh, these sums have 0.52 states per eV and atom at the Fermi level.", "The resistivity times λ is 12.1 × 10⁻¹⁶ Ω m² along a, 13.1 along b and 15.4 along c, with a harmonic mean of 13.4.", "The remaining notes are on the crystal's structure and ground state.", "Another structure of this formula, one from Alexandria in space group P4/mbm, lies 71 meV per atom below the crystal."]}, "run_times": {"this_property": ["r²SCAN single point with band energies, 5 runs (10 atoms, 936 k-points, spin-polarised): from 12 s (bands at 144 k-points) to 22 s (bands at 889 k-points) on 16 vCPUs (AMD EPYC), summing to 77 s.", "BoltzTraP2, band interpolation and Boltzmann transport, 3 runs (10 atoms): from 6 s (12 bands, 144 irreducible k-points) to 9 s (12 bands, 889 irreducible k-points) on 4 vCPUs (AMD EPYC), summing to 22 s.", "Together these used 22 vCPU-minutes."]}}